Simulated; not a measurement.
{"formula": "SrHfN2", "space_group": "I-42d", "property": "electric field gradients and quadrupole couplings", "method": {"name": "r²SCAN", "program": "dft", "known_error": "In our tests on 74 crystals, 83 quadrupole couplings of various elements lay typically 10% from the measured ones, and within 25% four times in five, though small ones can be far off."}, "notes": ["The gradients are for atoms at rest. Vzz is the tensor's principal value of largest size. A coupling is the size of eQVzz/h, for the isotope's tabulated quadrupole moment Q (Stone, IAEA, INDC(NDS)-0833, 2021).", "Spin–orbit coupling is left out, which can move the gradients at and beside Hf. In our tests it moved some heavy elements' by next to nothing, and Bi's in Bi₂Se₃ by over half.", "The remaining notes are on the crystal's structure and ground state.", "The gap in r²SCAN is typically 20 to 30% too narrow, by our tests."], "caution": "Some of these results are doubtful; see the notes after them.", "structure": {"cell": {"a": 5.765, "c": 8.469}, "sites": [["Sr", "4a", 0, 0, 0], ["Hf", "4b", 0, 0, 0.5], ["N", "8d", 0.3242, 0.25, 0.125]], "relaxed_in": "r²SCAN", "starting_structure": "a calculated one from the Alexandria database"}, "values": {"sites": {"Sr": {"Vzz_1e21_V_per_m2": 9.25, "asymmetry": 0.0, "isotope": "87Sr", "quadrupole_coupling_size_MHz": 68.2, "highest_NQR_line_MHz": 11.4}, "Hf": {"Vzz_1e21_V_per_m2": 18.7, "asymmetry": 0.0, "isotope": "177Hf", "quadrupole_coupling_size_MHz": 1525, "highest_NQR_line_MHz": 327}, "N": {"Vzz_1e21_V_per_m2": 2.3, "asymmetry": 0.83, "Vzz_axis": "at 90° to its shortest bond (to Hf)", "isotope": "14N", "quadrupole_coupling_size_MHz": 1.14, "highest_NQR_line_MHz": 1.09}}}, "ground_state": {"method": "r²SCAN", "program": "dft", "energy_above_hull_meV_per_atom": 75, "magnetic_order": "none"}, "notes_on_the_results": {"notes": ["By Löwdin's projections, N's p orbital along the axis of Vzz holds 1.39 electrons, and the two across it 1.43 each on average. These counts move charge from anions to cations, so they compare only between sites with like neighbours, and to about 0.03 electron. In our tests an imbalance of under 0.2 electron followed the gradient poorly.", "Where the asymmetry is near 1, Vzz's sign and axis say little.", "The remaining notes are on the crystal's structure and ground state.", "The crystal lies 75 meV per atom above another structure of this formula, one from the Materials Project in space group P4/nmm.", "Another structure of this formula, one from the Materials Project in space group R-3m, lies 57 meV per atom below the crystal."]}, "run_times": {"this_property": ["r²SCAN single point with electric field gradients (8 atoms, 7×7×7 k-mesh): 12 s on 4 vCPUs (AMD EPYC).", "r²SCAN single point (8 atoms, 7×7×7 k-mesh): 20 s on 4 vCPUs (Intel Xeon).", "Together these used 2.1 vCPU-minutes."]}}